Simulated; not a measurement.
{"formula": "LiNpSbS4", "space_group": "Imma", "property": "Bader charges", "method": {"name": "r²SCAN+rVV10, with Bader's analysis of the density", "program": "our DFT code", "known_error": "In our tests on over 100 crystals, our DFT code's and VASP's mean charges of an element differed by 0.01 e in the median, and by about 0.3 e at most, in perchlorates, where our DFT code's match a calculation with all the electrons."}, "notes": ["Sites are numbered by element in the order of the structure's list, and are given only where an element's atoms differ by 0.05 e or more.", "A Bader charge is not an oxidation state: in a salt it's usually smaller, and in an alloy it also counts how the atoms share the space.", "Our own script averages the atoms' charges, and gives any maximum of the density on a bond between two like atoms of a non-metal or metalloid to those atoms.", "The values leave out spin–orbit coupling.", "The remaining notes are on the crystal's structure and ground state.", "A partly filled 5f shell has several states in r²SCAN, and a calculation can end in one that is up to 0.1 eV per atom above the lowest, with another gap and another ranking of the magnetic orders.", "The ground state's moments on neptunium are the spins alone, without the orbital moments that spin–orbit coupling brings. The real moments on neptunium, and their order, may be quite different, or they may vanish.", "r²SCAN puts the filled 5f levels of neptunium too high and the empty ones too low, so the real gap may be much wider than r²SCAN's.", "r²SCAN+rVV10 can choose the wrong magnetic order, or give one to a crystal that really has none."], "structure": {"cell": {"a": 7.751, "b": 7.979, "c": 11.247}, "sites": [["Li", "4e", 0, 0.25, 0.6272], ["Np", "4a", 0, 0, 0], ["Sb", "4c", 0.25, 0.25, 0.25], ["S", "8h", 0, 0.0076, 0.2373], ["S", "8i", 0.2372, 0.25, 0.007]], "relaxed_in": "r²SCAN+rVV10", "starting_structure": "a calculated one from the Alexandria database"}, "values": {"mean_charges_e": {"Li": 0.9, "Np": 2.03, "Sb": 1.32, "S": -1.06}, "charges_of_unlike_sites_e": {"S1": -1.03, "S2": -1.1}, "mean_basin_volumes_Å3": {"Li": 4.2, "Np": 19.1, "Sb": 19.8, "S": 32.6}}, "ground_state": {"method": "r²SCAN+rVV10", "program": "our DFT code", "energy_above_hull_meV_per_atom": 44, "magnetic_order": "antiferromagnetic"}, "run_times": {"this_property": ["Our DFT code, r²SCAN+rVV10 single point with Bader charges (28 atoms, 64 k-points, spin-polarised): 8.0 min on 16 vCPUs (Intel Xeon)."]}}